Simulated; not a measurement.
{"molecule": "OsOCl2", "what": "How dichlorooxoosmium ionises, takes up an electron and breaks into ions, in the gas", "formula": "Cl2OOs", "about": "Each species is calculated as one molecule in vacuum, in its lowest form found. Molecules are chosen to fill series, and some have never been made.", "series": ["The ions of MOCl2, in the gas", "The ions of OsOₙCl2, in the gas", "The ions of OsOClₙ, in the gas", "Ions by the loss of O from MOCl2, in the gas", "Ions by the loss of O from OsOClₙ, in the gas", "Ions by the loss of Cl from MOCl2, in the gas", "Ions by the loss of Cl from OsOₙCl2, in the gas", "Ions by the loss of Cl from OsOClₙ, in the gas"], "method": {"program": "PySCF 2.15.1, with density fitting. Our own code converges most of its orbitals, by direct minimisation, moves the atoms, and does some of its sums in a faster order.", "structures": "Relaxed in ωB97X-D3(BJ) and def2-TZVP (def2-SVP on C and H past 12 atoms), with core potentials beyond Kr, and with diffuse s and p functions for an anion. Differences of its forces gave the harmonic vibrations. Hirshfeld's charges and spins rest on spherical, spin-restricted Hartree–Fock atoms in their ground configurations, with fractional fillings.", "search": "A neutral's shapes, conformers and spins were searched with the learned potential OrbMol-v2, and then with DFT. Each ion was relaxed in its likely spins, first in def2-SVP, from the neutral's structure, from forms that the potential proposed and, with up to 8 atoms, from stretched and bent ones. It's the lowest form that any start reached, even if its bonds changed. Other isomers weren't searched for, and may lie lower.", "energies": "Differences of single points on those structures, with all electrons and scalar relativity (X2C), in x2c-TZVPPall with diffuse s, p and d functions (on H, x2c-TZVPall with a diffuse s). Each electronic state is the lowest found in ωB97X-D3(BJ), and the other methods start from it. Open shells are unrestricted, and so is a singlet where that was found to lower it. The main method is ωB97M-V, whose VV10 term is added after convergence, and B2GP-PLYP is a double hybrid. Each species has the spin that is lowest in ωB97M-V, unless all three other functionals put another lower. PBE0, and r²SCAN more so, tend to spread a hole or an extra electron too widely, which makes such ions too stable. An anion counts only if it holds its electron, in ωB97M-V and at its own structure, since the energy of one that doesn't depends on the basis.", "CCSD(T)": "On BHandHLYP's determinant of the same state, in x2c-QZVPPall with diffuse s to f functions (on H, x2c-TZVPPall with diffuse s and p). The empty orbitals are cut to the natural ones with fillings over about 10⁻⁴, and MP2 adds the rest. The valence is correlated, with the outer core of groups 1 to 12 and the filled d shell of groups 13 and 14. It isn't extrapolated to a complete basis.", "shared_terms": "Every method's value includes the same spin–orbit shift, from two-component X2C with Boettger's screening, in a split-valence basis, with 30% exact and 70% non-collinear Slater exchange, whose spin part is scaled where a transition metal's spin would otherwise change. In tests that scaling itself lowered a state by up to 0.14 eV (2% of an ionisation energy), and which states had it isn't recorded. The shift can also miss much of a degenerate level's lowering, which matters most in small radicals of heavy metals. Adiabatic values and thresholds are for 0 K, with the same unscaled zero-point energies. Vertical ones have none. An affinity is positive where the anion lies below the neutral."}, "checks_against_measurements": ["On 24 measured vertical ionisation energies of transition metals' compounds (d⁰ and d¹⁰ halides and oxides, metallocenes and two carbonyls), ωB97M-V is off by a mean of 0.22 eV (2.3%), which passes the limit of 5% that was set beforehand, as do its trends. It had no case like this one, so this counts as unchecked.", "On 23 measured adiabatic ionisation energies of transition metals' compounds (small oxides, carbonyls, Cp compounds and three monofluorides), ωB97M-V is off by a mean of 0.22 eV (2.9%), which passes the limit of 5% that was set beforehand, as do its trends. It had no case like this one, so this counts as unchecked.", "On 36 measured adiabatic electron affinities of transition metals' compounds (mostly oxides and carbonyls, with only two halides), ωB97M-V is off by a mean of 0.20 eV (9.8%), which passes the limit of 12% that was set beforehand, as do its trends. It had no case like this one, so this counts as unchecked.", "On 14 measured vertical detachment energies (two thirds of them of metal halides' closed-shell anions), ωB97M-V is off by a mean of 0.13 eV (2.7%), but that is too few to judge. It gave no value for 1 more. Its mean signed error is -2.0%, and its largest is 0.22 eV. Its differences between related molecules are 17% off, and 5 of the 5 that are clearly not zero have the right sign. The other methods' mean errors are PBE0-D3(BJ) 11.1% on 14, r²SCAN-D4 15.0% on 14, B2GP-PLYP-D3(BJ) 5.4% on 14, CCSD(T) 1.2% on 14.", "On 16 measured thresholds of dissociative ionisation (of halomethanes, three hydrides and three carbonyls), ωB97M-V is off by a mean of 0.25 eV (2.1%), which passes the limit of 3% that was set beforehand, as do its trends. It had no case like this one, so this counts as unchecked.", "Vertical affinities and the other thresholds have no check of their own."], "check_of_the_search": "120 of these molecules, of up to 25 atoms, were drawn at random and calculated again from other starts, with twice the search. Of 63 main-group ones, 59 kept their ionisation energies and adiabatic affinity within 0.05 eV (about 0.5% of an ionisation energy), and in 1 a value changed by over 0.2 eV or only one search found the ion. Of 57 with a transition metal, 54 kept their ionisation energies and adiabatic affinity within 0.05 eV (about 0.5% of an ionisation energy), and in none a value changed by over 0.2 eV or only one search found the ion.", "check_in_a_second_code": "Psi4 1.11 repeated ωB97M-V's single points for 56 small molecules drawn at random, from its own first guess and with no search for the electronic state. Of 99 adiabatic ionisation energies and affinities, 88 agree within 0.02 eV (about 0.2% of an ionisation energy, or 1% of an affinity), and 9 differ by over 0.1 eV. In 8 of those Psi4's total energies are the higher, as they would be if it stopped in a higher state. The median difference is 0.3 meV. ", "doubts": ["Some of these results are doubtful; see the notes after them."], "ionisation": {"vertical_ionisation_energy": {"eV": {"ωB97M-V": 9.37, "PBE0-D3(BJ)": 9.19, "r²SCAN-D4": 8.91, "B2GP-PLYP-D3(BJ)": 9.19, "CCSD(T)": 9.25}, "agreement": "They agree on its sign, and span 0.46 eV (5% of ωB97M-V's).", "of_which_eV": {"spin–orbit": -0.1}}, "adiabatic_ionisation_energy": {"eV": {"ωB97M-V": 9.26, "PBE0-D3(BJ)": 9.08, "r²SCAN-D4": 8.82, "B2GP-PLYP-D3(BJ)": 9.1, "CCSD(T)": 9.19}, "agreement": "They agree on its sign, and span 0.44 eV (5% of ωB97M-V's).", "of_which_eV": {"zero-point": 0.01, "spin–orbit": -0.07}}, "the_ion's_relaxation_from_the_neutral's_structure_in_ωB97M-V_eV": -0.15, "the_orbital_that_is_emptied_in_ωB97M-V": {"percent_on": {"Os 5d": 69, "Cl 3p": 30}, "rms_radius_Å": 1.6, "without_that_electron_it_is_a": "doublet"}}, "attachment": {"vertical_electron_affinity": {"eV": {"ωB97M-V": 2.12, "PBE0-D3(BJ)": 2.08, "r²SCAN-D4": 1.98, "B2GP-PLYP-D3(BJ)": 1.9, "CCSD(T)": 1.97}, "agreement": "They agree on its sign, and span 0.22 eV (10% of ωB97M-V's).", "of_which_eV": {"spin–orbit": 0.03}}, "adiabatic_electron_affinity": {"eV": {"ωB97M-V": 2.43, "PBE0-D3(BJ)": 2.35, "r²SCAN-D4": 2.3, "B2GP-PLYP-D3(BJ)": 2.26, "CCSD(T)": 2.36}, "agreement": "They agree on its sign, and span 0.17 eV (7% of ωB97M-V's).", "of_which_eV": {"zero-point": 0.02, "spin–orbit": 0.04}}, "anion's_vertical_detachment_energy": {"eV": {"ωB97M-V": 2.68, "PBE0-D3(BJ)": 2.6, "r²SCAN-D4": 2.42, "B2GP-PLYP-D3(BJ)": 2.46, "CCSD(T)": 2.52}, "agreement": "They agree on its sign, and span 0.26 eV (10% of ωB97M-V's).", "of_which_eV": {"spin–orbit": -0.02}}, "the_ion's_relaxation_from_the_neutral's_structure_in_ωB97M-V_eV": -0.27, "the_extra_electron's_orbital_in_the_relaxed_anion_in_ωB97M-V": {"percent_on": {"Os 5d": 66, "O 2p": 25, "Cl 3p": 5}, "rms_radius_Å": 1.4, "note": "One of the two states is a broken-symmetry singlet, which can make this orbital too local.", "without_that_electron_it_is_a": "singlet"}}, "breaking": {"a_threshold_is": "The least energy that an electron has to bring, for two parts at rest in their lowest forms. An ion can appear later than that, since no barrier or rate of breaking is calculated, and attachment happens only at the molecule's resonances, which aren't calculated either. A negative threshold means that the step gives out energy. To break a bond into neutrals or an ion pair, an electron usually has to excite the molecule first, which can take several eV more than the energy given. Only the breaks that are listed were calculated, and another, such as one within a ligand or the loss of H2 or HX, may need less.", "breaks": [{"parts": [{"species": "OsCl2", "name": "osmium dichloride", "spins": {"OsCl2": "quintet"}, "notes": ["Its ions weren't calculated here."]}, {"species": "O", "name": "oxygen atom", "spins": {"O": "triplet", "O⁺": "quartet", "O⁻": "doublet"}, "in_ωB97M-V_eV": {"adiabatic ionisation energy": 13.79, "adiabatic electron affinity": 1.47}}], "thresholds": [{"bond dissociation energy at 0 K": "OsOCl2 → OsCl2 + O", "eV": {"ωB97M-V": 5.39, "PBE0-D3(BJ)": 5.62, "r²SCAN-D4": 6.22, "B2GP-PLYP-D3(BJ)": 6.01, "CCSD(T)": 5.72}, "agreement": "They agree on its sign, and span 0.83 eV (15% of ωB97M-V's).", "of_which_eV": {"zero-point": -0.09, "spin–orbit": 0.02}}, {"dissociative ionisation": "e⁻ + OsOCl2 → OsCl2 + O⁺ + 2 e⁻", "eV": {"ωB97M-V": 19.17, "PBE0-D3(BJ)": 19.45, "r²SCAN-D4": 19.91, "B2GP-PLYP-D3(BJ)": 19.66, "CCSD(T)": 19.22}, "agreement": "They agree on its sign, and span 0.74 eV (4% of ωB97M-V's).", "of_which_eV": {"zero-point": -0.09, "spin–orbit": 0.02}, "dissociation_energy_of_OsOCl2⁺_into_these_in_ωB97M-V_eV": 9.91}, {"dissociative attachment": "e⁻ + OsOCl2 → OsCl2 + O⁻", "eV": {"ωB97M-V": 3.92, "PBE0-D3(BJ)": 4.25, "r²SCAN-D4": 4.74, "B2GP-PLYP-D3(BJ)": 4.63, "CCSD(T)": 4.33}, "agreement": "They agree on its sign, and span 0.82 eV (21% of ωB97M-V's).", "of_which_eV": {"zero-point": -0.09, "spin–orbit": 0.02}, "dissociation_energy_of_OsOCl2⁻_into_these_in_ωB97M-V_eV": 6.34}]}, {"parts": [{"species": "OsOCl", "name": "chlorooxoosmium", "spins": {"OsOCl": "doublet", "OsOCl⁺": "triplet", "OsOCl⁻": "singlet"}, "in_ωB97M-V_eV": {"adiabatic ionisation energy": 9.41, "adiabatic electron affinity": 2.28}}, {"species": "Cl", "name": "chlorine atom", "spins": {"Cl": "doublet", "Cl⁺": "triplet", "Cl⁻": "singlet"}, "in_ωB97M-V_eV": {"adiabatic ionisation energy": 12.99, "adiabatic electron affinity": 3.59}}], "thresholds": [{"bond dissociation energy at 0 K": "OsOCl2 → OsOCl + Cl", "eV": {"ωB97M-V": 3.71, "PBE0-D3(BJ)": 3.79, "r²SCAN-D4": 3.83, "B2GP-PLYP-D3(BJ)": 3.79, "CCSD(T)": 3.67}, "agreement": "They agree on its sign, and span 0.16 eV (4% of ωB97M-V's).", "of_which_eV": {"zero-point": -0.05, "spin–orbit": -0.39}}, {"dissociative ionisation": "e⁻ + OsOCl2 → OsOCl⁺ + Cl + 2 e⁻", "eV": {"ωB97M-V": 13.12, "PBE0-D3(BJ)": 13.07, "r²SCAN-D4": 12.99, "B2GP-PLYP-D3(BJ)": 13.18, "CCSD(T)": 13.05}, "agreement": "They agree on its sign, and span 0.19 eV (1% of ωB97M-V's).", "of_which_eV": {"zero-point": -0.04, "spin–orbit": -0.3}, "dissociation_energy_of_OsOCl2⁺_into_these_in_ωB97M-V_eV": 3.86}, {"dissociative ionisation": "e⁻ + OsOCl2 → OsOCl + Cl⁺ + 2 e⁻", "eV": {"ωB97M-V": 16.7, "PBE0-D3(BJ)": 16.76, "r²SCAN-D4": 16.86, "B2GP-PLYP-D3(BJ)": 16.68, "CCSD(T)": 16.57}, "agreement": "They agree on its sign, and span 0.29 eV (2% of ωB97M-V's).", "of_which_eV": {"zero-point": -0.05, "spin–orbit": -0.36}, "dissociation_energy_of_OsOCl2⁺_into_these_in_ωB97M-V_eV": 7.44}, {"dissociative attachment": "e⁻ + OsOCl2 → OsOCl⁻ + Cl", "eV": {"ωB97M-V": 1.43, "PBE0-D3(BJ)": 1.59, "r²SCAN-D4": 1.6, "B2GP-PLYP-D3(BJ)": 1.6, "CCSD(T)": 1.25}, "agreement": "They agree on its sign, and span 0.35 eV (24% of ωB97M-V's).", "of_which_eV": {"zero-point": -0.07, "spin–orbit": -0.16}, "dissociation_energy_of_OsOCl2⁻_into_these_in_ωB97M-V_eV": 3.86}, {"dissociative attachment": "e⁻ + OsOCl2 → OsOCl + Cl⁻", "eV": {"ωB97M-V": 0.13, "PBE0-D3(BJ)": 0.27, "r²SCAN-D4": 0.26, "B2GP-PLYP-D3(BJ)": 0.29, "CCSD(T)": 0.14}, "agreement": "They agree on its sign, and span 0.16 eV (123% of ωB97M-V's).", "of_which_eV": {"zero-point": -0.05, "spin–orbit": -0.35}, "dissociation_energy_of_OsOCl2⁻_into_these_in_ωB97M-V_eV": 2.55}, {"ion pair": "e⁻ + OsOCl2 → OsOCl⁺ + Cl⁻ + e⁻", "eV": {"ωB97M-V": 9.54, "PBE0-D3(BJ)": 9.55, "r²SCAN-D4": 9.42, "B2GP-PLYP-D3(BJ)": 9.67, "CCSD(T)": 9.53}, "agreement": "They agree on its sign, and span 0.25 eV (3% of ωB97M-V's).", "of_which_eV": {"zero-point": -0.04, "spin–orbit": -0.26}}]}], "notes": ["Some or all of the channels that give an ion of OsCl2 are missing here, and they may need much less than those given."]}, "structures": [{"species": "OsOCl2", "spin": "singlet", "spins_relaxed": ["singlet", "triplet", "quintet"], "electronic_energies_of_other_low_spins_over_this_one_eV": {"triplet": {"ωB97M-V": 0.32, "PBE0-D3(BJ)": 0.24, "r²SCAN-D4": 0.12, "B2GP-PLYP-D3(BJ)": 0.36}}, "starts_relaxed": {"by the learned potential": 42, "by DFT": 15}, "in_ωB97X-D3(BJ)": {"parts": [{"part": "Os", "count": 1, "Hirshfeld_charge_e": 0.38}, {"part": "O", "count": 1, "distances_Å": {"Os–O": 1.621}, "Hirshfeld_charge_e": -0.15}, {"part": "Cl", "count": 2, "distances_Å": {"Os–Cl": 2.2}, "Hirshfeld_charge_e": -0.11}], "angles_degrees": {"Cl–Os–Cl": [113], "Cl–Os–O": [123]}, "zero_point_energy_eV": 0.154, "harmonic_wavenumbers_cm⁻¹": "116 172 181 426 427 1159", "atoms_Å": "Os 0.000 0.000 0.000; O 0.424 -1.542 0.266; Cl -2.064 0.738 0.190; Cl 1.430 1.565 -0.588"}}, {"species": "OsOCl2⁺", "spin": "doublet", "⟨S²⟩_in_ωB97M-V": 0.76, "spins_relaxed": ["doublet", "quartet"], "starts_relaxed": {"by the learned potential": 40, "by DFT": 16}, "in_ωB97X-D3(BJ)": {"parts": [{"part": "Os", "count": 1, "Hirshfeld_charge_e": 0.7, "Hirshfeld_spin": 0.71}, {"part": "O", "count": 1, "distances_Å": {"Os–O": 1.618}, "Hirshfeld_charge_e": -0.02, "Hirshfeld_spin": -0.07}, {"part": "Cl", "count": 2, "distances_Å": {"Os–Cl": 2.13}, "Hirshfeld_charge_e": 0.16, "Hirshfeld_spin": 0.18}], "angles_degrees": {"Cl–Os–Cl": [118], "Cl–Os–O": [121]}, "zero_point_energy_eV": 0.163, "harmonic_wavenumbers_cm⁻¹": "123 133 212 487 506 1172", "atoms_Å": "Os 0.000 0.000 0.000; O 0.438 -1.517 0.351; Cl -2.002 0.662 0.299; Cl 1.410 1.397 -0.775"}}, {"species": "OsOCl2⁻", "spin": "doublet", "⟨S²⟩_in_ωB97M-V": 0.76, "spins_relaxed": ["doublet", "quartet", "sextet"], "electronic_energies_of_other_low_spins_over_this_one_eV": {"quartet": {"ωB97M-V": 0.33, "PBE0-D3(BJ)": 0.32, "r²SCAN-D4": 0.24, "B2GP-PLYP-D3(BJ)": 0.46}}, "starts_relaxed": {"by the learned potential": 44, "by DFT": 18}, "in_ωB97X-D3(BJ)": {"parts": [{"part": "Os", "count": 1, "Hirshfeld_charge_e": 0.01, "Hirshfeld_spin": 0.72}, {"part": "O", "count": 1, "distances_Å": {"Os–O": 1.682}, "Hirshfeld_charge_e": -0.35, "Hirshfeld_spin": 0.22}, {"part": "Cl", "count": 2, "distances_Å": {"Os–Cl": 2.274}, "Hirshfeld_charge_e": -0.33, "Hirshfeld_spin": 0.03}], "angles_degrees": {"Cl–Os–Cl": [125], "Cl–Os–O": [117, 118]}, "zero_point_energy_eV": 0.134, "harmonic_wavenumbers_cm⁻¹": "96 118 191 353 374 1038", "atoms_Å": "Os 0.000 0.000 0.000; O -0.863 -1.441 -0.088; Cl -1.169 1.943 -0.176; Cl 2.251 -0.149 0.280"}}], "notes_on_the_results": {"doubts": ["ωB97M-V is 0.41 eV from CCSD(T) for e⁻ + OsOCl2 → OsCl2 + O⁻, so the main value is unsure.", "CCSD(T) is unsure, since its triples move it by 0.89 eV for e⁻ + OsOCl2 → OsCl2 + O⁺ + 2 e⁻ (and over 0.6 eV for 2 more thresholds).", "The spin–orbit shift, which is only rough for a transition metal's ions, is 0.39 eV for OsOCl2 → OsOCl + Cl (and over 0.3 eV for 2 more thresholds).", "The methods disagree on the spin of OsOCl⁺: the singlet is lower in B2GP-PLYP-D3(BJ), by up to 0.04 eV. The relaxed OsOCl⁺ is taken as the triplet in every method.", "In ωB97M-V, OsOCl⁻ is a mixture of spins (⟨S²⟩ is 0.23, against 0.00 for a pure singlet), and no energy is corrected for that.", "In ωB97M-V, OsOCl2 at the anion's structure is a mixture of spins (⟨S²⟩ is 0.24, against 0.00 for a pure singlet), and no energy is corrected for that."]}, "run_times": ["search over shapes, conformers and spins, with the learned potential OrbMol-v2, 3 runs (3 to 4 atoms): 16 to 19 s each on 4 vCPUs (AMD EPYC, Intel Xeon).", "ωB97X-D3(BJ) relaxations of a neutral species, with its vibrations, and its single points in four functionals and with spin–orbit coupling, and its ions at that structure, its Hartree–Fock orbitals and its dipole in small fields, in PySCF, 4 runs (1 to 4 atoms): 20 to 919 s each on 4 vCPUs (AMD EPYC, Intel Xeon).", "CCSD(T) in a quadruple-zeta basis, in PySCF, 6 runs (4 atoms): 152 to 1,591 s each on 16 vCPUs (AMD EPYC, Intel Xeon).", "search over the ions' shapes, conformers and spins, with the learned potential OrbMol-v2, 2 runs (3 to 4 atoms): 36 s each on 4 vCPUs (AMD EPYC).", "ωB97X-D3(BJ) relaxations of a cation, with its vibrations, and its single points in four functionals and with spin–orbit coupling, in PySCF, 4 runs (1 to 4 atoms): 7 to 1,075 s each on 4 vCPUs (AMD EPYC).", "ωB97X-D3(BJ) relaxations of an anion, with its vibrations, and its single points in four functionals and with spin–orbit coupling, in PySCF, 4 runs (1 to 4 atoms): 10 to 1,560 s each on 4 vCPUs (AMD EPYC).", "ωB97X-D3(BJ) relaxations of a neutral species, with its vibrations, and its single points in four functionals and with spin–orbit coupling, in PySCF (3 atoms): 319 s on 4 vCPUs (Intel Xeon).", "CCSD(T) in a quadruple-zeta basis, in PySCF, 7 runs (3 atoms): 141 to 547 s each on 8 vCPUs (AMD EPYC, Intel Xeon).", "CCSD(T) in a quadruple-zeta basis, in PySCF, 6 runs (1 atoms): 5 to 10 s each on 4 vCPUs (AMD EPYC).", "a repeat of a neutral's Hartree–Fock orbitals, in PySCF (4 atoms): 22 s on 16 vCPUs (AMD EPYC).", "a repeat of two charges' ωB97M-V single points, for the orbital between them, in PySCF (4 atoms): 121 s on 4 vCPUs (AMD EPYC)."]}